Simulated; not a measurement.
{"step": "Si2Cl6* → 2 SiCl3*", "covered_by": "Ni*, 18 in the cell, or 15.6 a nm²", "face": "NiSi₂(111)", "about": "Part of a network of reactions for the thermal atomic layer deposition of NiSi2 on itself. The slab was cut from the crystal at rev-vdW-DF2's lattice (a = 5.437 Å), and is 10.9 Å thick, with its lowest 50% of atoms held and Si outermost. In rev-vdW-DF2 it had the lowest surface energy of 18 endings of 9 low-index faces that aren't polar, each in its smallest cell, at chemical potentials midway between those of the film's equilibria with its two neighbouring solids. In rev-vdW-DF2's tests of this slab with Cl, CO and an adatom, a finer k-mesh than the energies' moved an energy of adsorption by up to 0.02 eV (2.5%), a wider cell (where the site was the same) by 0.009 eV (1.1%), and more held layers by 0.01 eV (1.2%), where the percentages are of those energies' mean size.", "method": "Plane-wave PAW DFT in our DFT code. rev-vdW-DF2 made the structures and vibrations, from starts that learned potentials proposed, and r²SCAN+rVV10, optB88-vdW and RPBE are single points on those structures. optB88-vdW is close kin to rev-vdW-DF2, so their agreement shows little. RPBE has no dispersion, so it binds large fragments too weakly, to the slab and to each other. A star marks what is adsorbed. Energies are electronic, with no zero-point energy unless they say so. PET-MAD ran with D3 dispersion. The slab is Ni36Si72, with its lowest 54 atoms held, in a cell of 1.15 nm² by 32.5 Å, with a dipole correction. Its k-mesh is 2×2 shifted for structures and 3×3 shifted for energies, which are extrapolated from a Gaussian smearing of 0.2 eV. Each energy had a search for lower electronic states. rev-vdW-DF2's also tested for a magnet, and the other methods have spin only where it found one. But r²SCAN+rVV10, which favours magnets, was tried with spin on this layer in any case. In a bond or a structure the slab's atoms are marked (s) and the layer's (l), and z is from the slab's highest atom under the layer alone. Atoms count as bonded within 1.22 times the sum of their covalent radii plus 0.1 Å, and hollows of different stacking aren't told apart. Wavenumbers are with the slab held still, so by the reduced mass the stretch of a bond to one of its atoms is too low, by up to about half where that atom is much the lighter. The layer is held still too, so the stretch of a heavy atom's bond to one of its light atoms can be several times too low. The layer serves as the surface. Its atoms stay near their places in the lowest arrangement found in which all touch the slab, and none of the slab's moves by over about 1.8 Å. Each energy is taken against that layer alone. Whatever the equation names is added to the whole layer. Whether such a layer would form, or last at a process's temperature, isn't tested here. Each reactant and product is at its lowest found, in a cell of its own with the whole layer. But Si2Cl6* was sought by landing the free molecule, so a lower form may lie behind a barrier. A path may pass through such a form, and the values still count from the given one.", "the_layer_alone_in_rev-vdW-DF2": {"copies_by_their_bonds": {"Ni to 3 Ni and 4 Si": 9, "Ni to 1 Ni and 3 Si": 9}, "contacts_of_bonding_length_between_copies": {"Ni–Ni": 27}, "it_rebuilds_the_face": "It moves atoms of the slab by up to about 1.4 Å."}, "search": "The learned potential PET-MAD began 36 scans and 80 guesses with the bonds half made, and refined the lowest. DFT tried 3 of its lowest paths, and a lower one may exist. Moves between sites are taken to be faster than the step.", "known_errors": ["Against 15 barriers of small molecules on Ru, Rh, Ir and NiAl, derived from measurements (three are those of functionals that match molecular beams, one of them RPBE), the mean absolute error was 0.41 eV (46% of the mean size) in rev-vdW-DF2, 0.50 (55%) in r²SCAN+rVV10, 0.35 (39%) in optB88-vdW and 0.16 (18%) in RPBE. On average rev-vdW-DF2 put the 7 from the gas 0.56 eV (77%) too low, the 5 splittings on the surface 0.29 eV (31%) too low and the 3 recombinations 0.28 eV (22%) too high. In rev-vdW-DF2, 29 differences between them of over 0.2 eV (0.87 on average) were 58% off, and 86% had the right sign. So rev-vdW-DF2 missed our pass mark (0.2 eV and 25%, with differences under 50% off and 85% right in sign). RPBE met it. Trends between faces are barely tested. No measured case had a halogen, a precursor or a large ligand, or was on Mo or a silicide.", "That check is of clean faces. Among spectators only two values were checked, water's binding among O on Ru and CO's barrier to burning among O on Rh (with 0.44 of a layer, against the measured 0.5), and the mean absolute error was 0.18 eV (20% of the mean size) in rev-vdW-DF2, 0.33 (37%) in r²SCAN+rVV10, 0.18 (21%) in optB88-vdW and 0.27 (30%) in RPBE. These are too few for a pass.", "A lower arrangement may exist. A fragment that is no step's reactant has seldom had such a start.", "Of 161 random states and tops on covered faces, a search twice as long from another seed found one lower by over 0.1 eV for 29 (18%), by 1.12 eV at most, and only a higher one for 25. It found one for 1 of the 2 that had none.", "In 14 random cases with no spin in the narrower cells, VASP's r²SCAN+rVV10 gave the saddles' heights over their two ends within 0.008 eV of this program's on average (1.0% of their mean size), and 0.04 eV at worst."], "outcome": "On the lowest proposed path DFT couldn't converge this step's saddle, so the barrier is only an estimate, which may be too high or too low. The top is no stationary point: DFT relaxed it with its reacting coordinates held where PET-MAD's path was highest, and with springs on any other bond within the adsorbate that was about to part. ", "reaction_energy_eV": {"covered": {"rev-vdW-DF2": -2.47, "r²SCAN+rVV10": -2.55, "optB88-vdW": -2.35, "RPBE": -2.15, "range": "0.40 eV, 17% of their mean size (0.20 eV without RPBE)", "signs": "agree"}, "clean": {"rev-vdW-DF2": -1.41, "r²SCAN+rVV10": -1.57, "optB88-vdW": -1.39, "RPBE": -0.98}}, "in_rev-vdW-DF2": {"apart": {"Si2Cl6*": "Cl to 1 Ni (×3)", "SiCl3*": "Cl to 1 Ni (×2); Si to 1 Ni"}, "at_the_top": {"bonds_to_the_slab_Å": {"Cl6–Ni(l)": [2.27], "Cl7–Ni(l)": [2.4], "Cl8–Ni(l)": [2.38]}, "own_bonds_Å": {"Cl1–Si2": 2.04, "Si2–Cl3": 2.05, "Si2–Cl4": 2.05, "Si2–Si5": 2.45, "Si5–Cl6": 2.08, "Si5–Cl7": 2.08, "Si5–Cl8": 2.08}, "bader_charge_e": -0.07, "bader_charges_e": {"Cl1": -0.72, "Si2": 2.2, "Cl3": -0.71, "Cl4": -0.71, "Si5": 2.0, "Cl6": -0.7, "Cl7": -0.71, "Cl8": -0.71}, "work_function_eV": {"the_layer_alone": 4.96, "with_it": 4.14}, "wavenumbers_cm-1": "14 19 22 43 45 47 61 93 93 132 142 156 160 175 183 198 227 298 406 500 508 520 574 583"}}, "notes": ["Si2Cl6* is bound differently on the clean face (no bond to the slab), so the two faces' values are of unlike states.", "Si2Cl6* is taken as it lands from the gas, with no full bond from its Si to the slab. A form with one may be much lower, and may be the one in which it lands on another face.", "The clean face's top is no saddle.", "Past the top further bonds part, to give SiCl3* + SiCl2* + Cl*, so the path doesn't end at the equation's products.", "The two faces' tops are bound in unlike ways, so their difference includes a change of path.", "Where a top lies below the reactants or the products, the barrier is only the rise to the higher of those.", "In RPBE the reactant lies above the free molecule at this structure, so barriers and rates from that state mean little there."], "run_times": ["a search for a fragment's layers with the learned potential PET-MAD (135 atoms): 3,081 s on 16 vCPUs (AMD EPYC).", "anneals by molecular dynamics, and relaxations with a learned potential, and not DFT (126 atoms): 50 s on one shared H100.", "relaxations with a learned potential, and not DFT (126 atoms): 1 s on one shared H100.", "rev-vdW-DF2 relaxation of a slab in our DFT code, 3 runs (126 atoms): 106 to 209 s each on 16 vCPUs (AMD EPYC, Intel Xeon).", "rev-vdW-DF2 single point on a slab in our DFT code, with a search for lower electronic states, 4 runs (126 to 134 atoms): 36 to 991 s each on 16 vCPUs (AMD EPYC, Intel Xeon).", "a search for a fragment's poses with the learned potential PET-MAD (134 atoms): 1,276 s on 16 vCPUs (Intel Xeon).", "a search for a step's saddles with the learned potential PET-MAD (134 atoms): 6,163 s on 16 vCPUs (AMD EPYC).", "rev-vdW-DF2 search for a saddle and its ends in our DFT code, with the learned potential PET-MAD choosing the steps (134 atoms): 4,482 s on 16 vCPUs (Intel Xeon).", "r²SCAN+rVV10 single point on a slab in our DFT code, with a search for lower electronic states, 2 runs (126 to 134 atoms): 628 to 1,004 s each on 16 vCPUs (Intel Xeon).", "optB88-vdW single point on a slab in our DFT code, with a search for lower electronic states, 2 runs (126 to 134 atoms): 128 to 195 s each on 16 vCPUs (Intel Xeon).", "RPBE single point on a slab in our DFT code, with a search for lower electronic states, 2 runs (126 to 134 atoms): 184 to 202 s each on 16 vCPUs (Intel Xeon).", "r²SCAN+rVV10 single point on a slab in our DFT code, with a search for lower electronic states, 2 runs (126 to 134 atoms): 294 to 936 s each on 32 vCPUs (AMD EPYC, Intel Xeon).", "rev-vdW-DF2 force constants of an adsorbate by finite differences in our DFT code, 2 runs (134 atoms): 681 to 1,078 s each on 16 vCPUs (Intel Xeon)."]}